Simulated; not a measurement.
{"formula": "BaErCuTe2Se", "space_group": "Cmcm", "property": "band gap", "method": {"name": "HSE06, without phonons or spin–orbit coupling, but for the values that name the coupling", "program": "our DFT code", "known_error": "In our tests on 80 compounds of Cu or Ag, HSE06 missed the measured gap by 0.35 eV on average, and was usually too narrow."}, "notes": ["Real 4f levels can lie within the gap, and absorb light below it.", "Coordinates of k are in the reciprocal axes of the conventional cell.", "The remaining notes are on the crystal's structure and ground state.", "Er is calculated as trivalent, with its 4f electrons held in the core, so their moment and levels are left out. Its PAW file is pslibrary's, regenerated with an added f projector that was set by agreement with VASP.", "The ground state's values with spin–orbit coupling are our DFT code's without it, plus the changes that VASP finds in r²SCAN, since our DFT code can't add it with our PAW files that hold 4f electrons in the core."], "caution": "The crystal's structure or ground state is in some doubt; see the notes after the results.", "values": {"band_gap_eV": 1.24, "gap_type": "indirect", "valence_top_at": "Γ", "conduction_bottom_at": "zone-boundary point k = (0, 1, 0)", "least_direct_gap_eV": 1.71, "least_direct_gap_at": "zone-boundary point k = (0, 1, 0)", "band_gap_with_spin_orbit_eV": 1.09, "least_direct_gap_with_spin_orbit_eV": 1.58}, "structure": {"cell": {"a": 4.302, "b": 14.651, "c": 10.763}, "sites": [["Ba", "4c", 0, 0.2686, 0.25], ["Er", "4a", 0, 0, 0], ["Cu", "4c", 0, 0.5288, 0.25], ["Te", "8f", 0, 0.3608, 0.5591], ["Se", "4c", 0, 0.9385, 0.25]], "relaxed_in": "r²SCAN+rVV10", "starting_structure": "a calculated one from the Open Quantum Materials Database"}, "ground_state": {"method": "r²SCAN+rVV10", "program": "our DFT code", "energy_above_hull_meV_per_atom": 0, "band_gap_eV": 0.79, "band_gap_with_spin_orbit_eV": 0.64, "magnetic_order_without_4f_moments": "none"}, "notes_on_the_results": {"notes": ["The gap with spin–orbit coupling is HSE06's, less the 0.15 eV that the coupling takes from the gap in VASP's r²SCAN on this structure. That is only an estimate, and may be too wide, since VASP's band edges weren't searched for. The least direct gap with it is estimated in the same way. The coupling can't be added in our DFT code, since our PAW files with 4f electrons in the core are only scalar-relativistic.", "The remaining notes are on the crystal's structure and ground state.", "The ground state's band edges weren't searched for again with spin–orbit coupling, so its gap with that may be too wide."]}, "run_times": {"this_property": ["Our DFT code, HSE06 single point with band energies (12 atoms, 60 k-points, bands at 3 k-points): 4.2 min on 16 vCPUs (Intel Xeon).", "Our DFT code, HSE06 single point (12 atoms, 60 k-points): 1.8 min on 16 vCPUs (AMD EPYC).", "Together these used 96 vCPU-minutes."]}}